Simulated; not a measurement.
{"formula": "C15H20Cl2NRh", "space_group": "P2_1/m", "property": "Bader charges", "method": {"name": "r²SCAN+rVV10, with Bader's analysis of the density", "program": "our DFT code", "known_error": "In our tests on over 100 crystals, our DFT code's and VASP's mean charges of an element differed by 0.01 e in the median, and by about 0.3 e at most, in perchlorates, where our DFT code's match a calculation with all the electrons."}, "notes": ["Sites are numbered by element in the order of the structure's list, and are given only where an element's atoms differ by 0.05 e or more.", "A Bader charge is not an oxidation state: in a salt it's usually smaller, and in an alloy it also counts how the atoms share the space.", "Our own script averages the atoms' charges, and gives any maximum of the density on a bond between two like atoms of a non-metal or metalloid to those atoms.", "The remaining notes are on the crystal's structure and ground state.", "In a crystal of molecules, the gap in r²SCAN+rVV10 was typically 35 to 45% narrower than by G₀W₀ in our tests."], "values": {"mean_charges_e": {"N": -1.29, "H": 0.06, "Rh": 0.81, "C": 0.04, "Cl": -0.63}, "charges_of_unlike_sites_e": {"H1": 0.14, "H2": 0.1, "H3": 0.12, "H4": 0.09, "H5": 0.05, "H6": 0.03, "H7": 0.03, "H8": 0.05, "H9": 0.03, "H10": 0.05, "H11": 0.04, "C1": -0.04, "C2": -0.01, "C3": -0.05, "C4": 0.49, "C5": -0.04, "C6": 0.0, "C7": -0.07, "C8": -0.07, "C9": 0.0}, "mean_basin_volumes_Å3": {"N": 11.8, "H": 6.4, "Rh": 14.5, "C": 9.8, "Cl": 31.9}}, "structure": {"cell": {"a": 7.07, "b": 12.916, "c": 8.385, "beta": 107.42}, "sites": [["N", "2e", 0.0048, 0.25, 0.0902], ["H", "2e", 0.1512, 0.25, 0.5728], ["H", "2e", 0.378, 0.25, 0.0213], ["H", "4f", 0.0075, 0.0901, 0.1013], ["H", "4f", 0.1008, 0.0834, 0.4113], ["H", "4f", 0.2584, 0.6591, 0.5709], ["H", "4f", 0.3288, 0.5498, 0.476], ["H", "4f", 0.3223, 0.5017, 0.2204], ["H", "4f", 0.3589, 0.5407, 0.0314], ["H", "4f", 0.3996, 0.6812, 0.8857], ["H", "4f", 0.4331, 0.0223, 0.7913], ["H", "4f", 0.5121, 0.6285, 0.6126], ["Rh", "2e", 0.858, 0.25, 0.8308], ["C", "2e", 0.1147, 0.25, 0.4376], ["C", "2e", 0.5384, 0.25, 0.0421], ["C", "2e", 0.5732, 0.25, 0.8763], ["C", "4f", 0.0323, 0.1604, 0.1753], ["C", "4f", 0.0868, 0.1576, 0.3484], ["C", "4f", 0.3686, 0.6292, 0.5155], ["C", "4f", 0.3832, 0.695, 0.3747], ["C", "4f", 0.4056, 0.6597, 0.217], ["C", "4f", 0.4137, 0.5501, 0.1666], ["Cl", "4f", 0.0816, 0.1144, 0.7989]], "relaxed_in": "r²SCAN+rVV10", "starting_structure": "a measured one from the Crystallography Open Database"}, "ground_state": {"method": "r²SCAN+rVV10", "program": "our DFT code", "energy_above_hull_meV_per_atom": 113, "magnetic_order": "none"}, "run_times": {"this_property": ["Our DFT code, r²SCAN+rVV10 single point with Bader charges (78 atoms, 48 k-points): 67 s on 16 vCPUs (Intel Xeon)."]}}